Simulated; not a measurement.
{"formula": "Na3CoIn3O8", "space_group": "R-3m", "property": "electric field gradients and quadrupole couplings", "method": {"name": "r²SCAN+U (U = 2.3 eV on Co)", "program": "dft", "known_error": "In our tests on 74 crystals, none a known magnet or with a U, 83 quadrupole couplings lay typically 10% from the measured ones, but small ones can be far off, and in four salts with nearly degenerate d orbitals Fe's Mössbauer splittings were mostly 1.6 to 3 times too large."}, "notes": ["The gradients are for atoms at rest. Vzz is the tensor's principal value of largest size. A coupling is the size of eQVzz/h, for the isotope's tabulated quadrupole moment Q (Stone, IAEA, INDC(NDS)-0833, 2021). A site's number counts its element's sites in the structure's order.", "Spin–orbit coupling is left out, which can move the gradients at and beside In. In our tests it moved some heavy elements' by next to nothing, and Bi's in Bi₂Se₃ by over half.", "The gradients are those of the magnetic state, whose order, uneven filling of the orbitals or slight distortion can give a site a gradient or an asymmetry that the structure's symmetry forbids. Where it makes a site's atoms differ, the largest is given. An NQR line leaves out the hyperfine field of that order, which would split it.", "The remaining notes are on the crystal's structure and ground state.", "In our tests on oxides, the gap in r²SCAN with a U missed measured ones by 0.5 eV on average, and was about as often too wide as too narrow.", "r²SCAN+U can choose the wrong magnetic order, or give one to a crystal that really has none."], "caution": "The crystal's structure or ground state is in some doubt; see the notes after the results.", "structure": {"cell": {"a": 6.316, "c": 16.278}, "sites": [["Na", "9d", 0.5, 0, 0.5], ["Co", "3a", 0, 0, 0], ["In", "9e", 0.5, 0, 0], ["O", "6c", 0, 0, 0.262], ["O", "18h", 0.1481, 0.8519, 0.0646]], "relaxed_in": "r²SCAN+U (U = 2.3 eV on Co)", "starting_structure": "a calculated one from the Alexandria database"}, "values": {"sites": {"Na": {"Vzz_1e21_V_per_m2": -1.01, "asymmetry": 0.44, "isotope": "23Na", "quadrupole_coupling_size_MHz": 2.54, "highest_NQR_line_MHz": 1.31}, "Co": {"Vzz_1e21_V_per_m2": 13.5, "asymmetry": 0.0, "isotope": "59Co", "quadrupole_coupling_size_MHz": 137, "highest_NQR_line_MHz": 29.3}, "In": {"Vzz_1e21_V_per_m2": 10.0, "asymmetry": 0.2, "Vzz_axis": "at 83° to its shortest bond (to O)", "isotope": "115In", "quadrupole_coupling_size_MHz": 188, "highest_NQR_line_MHz": 31.2}, "O1": {"Vzz_1e21_V_per_m2": -0.74, "asymmetry": 0.0, "isotope": "17O", "quadrupole_coupling_size_MHz": 0.458, "highest_NQR_line_MHz": 0.137}, "O2": {"Vzz_1e21_V_per_m2": 8.15, "asymmetry": 0.15, "isotope": "17O", "quadrupole_coupling_size_MHz": 5.05, "highest_NQR_line_MHz": 1.51}}}, "ground_state": {"method": "r²SCAN+U", "program": "dft", "energy_above_hull_meV_per_atom": 51, "magnetic_order": "ferromagnetic", "kind_of_order_is_decided_in_this_method": false}, "notes_on_the_results": {"notes": ["By Löwdin's projections, In's p orbital along the axis of Vzz holds 0.37 electrons, and the two across it 0.42 each on average. These counts move charge from anions to cations, so they compare only between sites with like neighbours, and to about 0.03 electron. In our tests an imbalance of under 0.2 electron followed the gradient poorly.", "The remaining notes are on the crystal's structure and ground state.", "The magnetic order is undecided, since the lowest states are too close to rank with confidence.", "The gap depends on the order: in r²SCAN+U and on the same k-points, another state, with opposed spins and no net moment, has a gap that is 0.17 eV wider.", "The electrons with a U may settle in several states, and this is the lowest that a search found in this cell."]}, "run_times": {"this_property": ["r²SCAN+U single point with electric field gradients (15 atoms, 6×6×6 k-mesh, spin-polarised): 73 s on 4 vCPUs (Intel Xeon).", "r²SCAN+U single point (15 atoms, 6×6×6 k-mesh, spin-polarised): 88 s on 4 vCPUs (Intel Xeon).", "Together these used 11 vCPU-minutes."]}}